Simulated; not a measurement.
{"formula": "CrTeI", "space_group": "Pmmn", "property": "plasma frequency and Fermi velocity", "method": {"name": "r²SCAN+rVV10", "program": "The DFT code and BoltzTraP2 26.3.1", "known_error": "In our tests on 28 metals, its plasma frequencies missed the measured ones by 13% in the median and were mostly too high, most of all in the magnets Fe and FeSn, at 1.7 and 2.6 times the measured."}, "notes": ["BoltzTraP2 interpolated the bands from 1296 irreducible k-points. The sums over the Fermi surface are at 300 K, without spin–orbit coupling. The plasma frequency is Drude's, unscreened. All electrons are taken to have one mean free path λ, which isn't calculated. Correlations that make electrons heavier are left out.", "These are the figures of the magnetic order that is given, and can change much with that order.", "The remaining notes are on the crystal's structure and ground state.", "Without a U, r²SCAN+rVV10 can turn an insulating oxide or halide with moments into a metal.", "r²SCAN+rVV10 can give a metal moments that are too large, or that the real one lacks, and can choose the wrong order.", "r²SCAN's large moments on Cr made several metals' volumes over 5% too large in our tests."], "caution": "Some of these results are doubtful; see the notes after them.", "values": {"plasma_frequency_eV": 1.19, "rms_fermi_velocity_1e5_m_per_s": 3.15, "resistivity_times_mean_free_path_1e-16_ohm_m2": 133, "lowest_plasma_frequency_eV": 0.37, "highest_plasma_frequency_eV": 1.82, "resistivity_times_mean_free_path_along_best_axis_1e-16_ohm_m2": 60.2, "resistivity_times_mean_free_path_along_worst_axis_1e-16_ohm_m2": 869, "spin_polarisation_of_current_percent": 51}, "structure": {"origin_choice": 2, "cell": {"a": 3.92, "b": 5.46, "c": 8.436}, "sites": [["Cr", "2a", 0.25, 0.25, 0.1378], ["Te", "2b", 0.25, 0.75, 0.0865], ["I", "2b", 0.25, 0.75, 0.6371]], "relaxed_in": "r²SCAN+rVV10", "starting_structure": "a calculated one, made by putting other elements into a structure from the Materials Project or the Crystallography Open Database and relaxing it with the learned potential PET-OMat"}, "ground_state": {"method": "r²SCAN+rVV10", "program": "dft", "energy_above_hull_meV_per_atom": 15, "magnetic_order": "ferromagnetic", "kind_of_order_is_decided_in_this_method": false}, "notes_on_the_results": {"notes": ["The plasma frequency is 1.82 eV along b, 0.91 along a and 0.37 along c, with a root mean square of 1.19.", "The resistivity times λ is 60.2 × 10⁻¹⁶ Ω m² along b, 211 along a and 869 along c, with a harmonic mean of 133.", "The mean plasma frequency is 1.04 eV for the majority spin and 0.59 eV for the minority spin, which add in squares. In these sums the two spins have 0.14 and 0.03 states per eV and atom, with root-mean-square velocities of 3.00 and 3.78 × 10⁵ m/s. With one relaxation time, the current's spin polarisation is 51%, in favour of the majority spin.", "In this method it has few carriers, whose number rests on a slight overlap of the bands, so these figures are only rough.", "The remaining notes are on the crystal's structure and ground state.", "The crystal lies 15 meV per atom above another structure of this formula, one from our own calculations in space group F-43m.", "The magnetic order is undecided, since the lowest states are too close to rank with confidence.", "Spin–orbit coupling takes the ground state's density of states at the Fermi level from 0.15 to 0.20 per eV per atom."]}, "run_times": {"this_property": ["r²SCAN+rVV10 single point with band energies, 8 runs (6 atoms, 504 k-points, spin-polarised): from 21 s (bands at 84 k-points) to 48 s (bands at 648 k-points) on 16 vCPUs (Intel Xeon), summing to 4.2 min.", "BoltzTraP2, band interpolation and Boltzmann transport, 4 runs (6 atoms, 7 bands): from 3 s (210 irreducible k-points) to 11 s (1,296 irreducible k-points) on 4 vCPUs (AMD EPYC), summing to 23 s.", "Together these used 69 vCPU-minutes."]}}